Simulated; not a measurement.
{"formula": "Ta2MoRh", "space_group": "Fm-3m", "property": "electron–phonon coupling and superconductivity", "method": {"name": "Harmonic phonons and their coupling to the electrons by linear response in PBEsol, with spin–orbit coupling, and then the isotropic Eliashberg equations, with an assumed μ* of 0.13, the conventional value (arXiv:cond-mat/9604124), which we take at the phonons' root mean square energy", "program": "dft", "known_error": "In our tests on 11 heavy superconductors it gave 0.4 to 3.4 times the measured transition temperatures, and typically 0.8 times."}, "notes": ["The mesh of phonons stands for a supercell 13 Å wide. The electrons' smearing of 0.4 eV, with which the phonons were calculated, can hide a weak charge-density wave. For the sums over the Fermi surface, the phonons and their coupling were interpolated onto a much denser mesh.", "Our own script gets the gap at 0 K, which is Δ and not 2Δ, from the isotropic transition by Mitrović's fit, the coherence length from that gap, and the penetration depth from λ and the plasma energy, as means over directions for a crystal without defects.", "It's in PBEsol since we don't run r²SCAN's linear response with spin–orbit coupling."], "caution": "Some of these results are doubtful; see the notes after them.", "structure": {"cell": {"a": 6.376}, "sites": [["Ta", "8c", 0.25, 0.25, 0.25], ["Mo", "4a", 0, 0, 0], ["Rh", "4b", 0.5, 0.5, 0.5]], "relaxed_in": "r²SCAN", "starting_structure": "a calculated one from the Alexandria database"}, "values": {"electron_phonon_coupling_lambda": 0.8, "lambda_by_the_element_that_moves": {"Ta": 0.44, "Mo": 0.08, "Rh": 0.28}, "three_lowest_branches_share_of_lambda_percent": 47, "most_strongly_coupled_share_of_the_zone_that_gives_half_of_lambda_percent": 44, "superconducting_temperature_K": 6.2, "superconducting_temperature_at_other_mu_star_K": {"0.10": 7.9, "0.16": 4.7}, "superconducting_temperature_anisotropic_K": 7.0, "superconducting_temperature_by_mcmillans_formula_K": 6.4, "superconducting_temperature_by_allen_and_dynes_formula_K": 6.7, "superconducting_gap_meV": 0.98, "gap_spread_percent": 61, "london_penetration_depth_nm": 52, "coherence_length_nm": 50, "sommerfeld_coefficient_with_phonon_enhancement_mJ_per_K2_per_mol_of_formula_units": 15, "states_of_both_spins_at_fermi_level_per_eV_per_atom": 0.88, "plasma_energy_eV": 5.1, "root_mean_square_fermi_speed_1e6_m_per_s": 0.42, "coupling_weighted_logarithmic_mean_phonon_energy_meV": 14, "coupling_weighted_root_mean_square_phonon_energy_meV": 16, "lambda_times_mean_square_phonon_energy_meV2": 210, "phonon_energy_below_which_half_of_lambda_lies_meV": 13, "highest_phonon_energy_meV": 29}, "ground_state": {"method": "r²SCAN", "program": "dft", "energy_above_hull_meV_per_atom": 57, "magnetic_order": "none"}, "notes_on_the_results": {"notes": ["The values aren't for the structure given, but for the one to which it relaxes again in PBEsol without spin–orbit coupling, where its volume is 1.7% smaller.", "The anisotropic transition temperature is from equations that let the gap vary over the Fermi surface, and follow the density of states away from the Fermi level. At a quarter of that temperature, the middle 90% of the states at the Fermi level have gaps of 0.75 to 1.38 meV, a spread of 61% of their mean.", "With an eighth of the points on the mesh for the Fermi surface, λ comes out 2% lower, and the transition 0.2 K lower. The full mesh's density of states is within 3% of the converged one. The phonons' own mesh wasn't refined. The phonons were calculated directly at none of the wavevectors that would double the primitive cell, so an instability there could be missed."]}, "run_times": {"this_property": ["PBEsol single point (4 atoms, 5×5×5 k-mesh): 4 s on 4 vCPUs (Intel Xeon).", "PBEsol relaxation, 2 runs (4 atoms): 11 s (8×8×8 k-mesh, 5 steps) and 20 s (15×15×15 k-mesh, 4 steps) on 4 vCPUs (Intel Xeon).", "PBEsol+SOC DFPT electron–phonon coupling with its ground state, Boltzmann resistivity and Eliashberg equations (4 atoms, 9×9×9 k-mesh, 3×3×3 q-mesh, 22×22×22 fine k- and q-mesh): 24 min on 60 vCPUs (Intel Xeon).", "Together these used 24 vCPU-hours."]}}